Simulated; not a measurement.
{"formula": "MnSbSe", "space_group": "P2_1/c", "property": "Mössbauer parameters", "of": {"nucleus": "121Sb"}, "method": {"name": "r²SCAN", "program": "dft", "known_error": "In our tests its isomer shifts missed 16 measured ones by 0.5 mm/s on average, and its quadrupole couplings missed 83 measured ones of various elements, three of them Sb's, by 10% in the median."}, "notes": ["The parameters are for atoms at rest. Velocities are for the γ ray of 37.13 keV. The coupling is eQVzz, for the ground level's tabulated quadrupole moment Q of −543 mb (Stone, IAEA, INDC(NDS)-0833, 2021).", "The hyperfine field rests on the calculated magnetic order, leaves out its orbital and dipolar parts, and isn't given as a value. At Sb in Pd₂MnSb it was 15% too large (Phys. Rev. C 13, OSTI 7362589).", "The isomer shift is against InSb, from the density at the nucleus by a straight line that is fitted to the measured shifts of 16 sites. In our tests that line put InSb itself at +0.47 mm/s, and not at zero. How well it ranks similar crystals hasn't been tested.", "Spin–orbit coupling is left out, which can move the gradients at and beside Sb. In our tests it moved some heavy elements' by next to nothing, and Bi's in Bi₂Se₃ by over half.", "The gradients are those of the magnetic state, whose order, uneven filling of the orbitals or slight distortion can give a site a gradient or an asymmetry that the structure's symmetry forbids.", "The remaining notes are on the crystal's structure and ground state.", "r²SCAN can give a metal moments that are too large, or that the real one lacks, and can choose the wrong order.", "r²SCAN's large moments on Mn made several metals' volumes over 5% too large in our tests."], "values": {"sites": {"Sb": {"isomer_shift_mm_per_s": -2.03, "quadrupole_coupling_mm_per_s": -20.31, "Vzz_1e21_V_per_m2": 46.3, "asymmetry": 0.22, "Vzz_axis": "towards a neighbouring Se", "contact_hyperfine_field_T": null}}}, "structure": {"cell": {"a": 6.725, "b": 6.619, "c": 6.682, "beta": 105.33}, "sites": [["Mn", "4e", 0.2258, 0.0139, 0.2374], ["Sb", "4e", 0.3544, 0.6257, 0.1493], ["Se", "4e", 0.1536, 0.1175, 0.8442]], "relaxed_in": "r²SCAN", "starting_structure": "a calculated one from the Alexandria database"}, "ground_state": {"method": "r²SCAN", "program": "dft", "energy_above_hull_meV_per_atom": 216, "magnetic_order": "ferromagnetic"}, "notes_on_the_results": {"notes": ["At Sb the calculation gives a contact hyperfine field of +60.3 T, counted as positive along the crystal's net spin moment.", "By Löwdin's projections, Sb's valence shell holds 1.83 s and 3.42 p electrons, of which the p orbital along the axis of Vzz holds 0.78 electrons, and the two across it 1.32 each on average. These counts move charge from anions to cations, so they compare only between sites with like neighbours, and to about 0.03 electron. In our tests such counts followed large changes of a gradient, but not always those of about 10%. In a few test crystals an s electron was worth about −19 mm/s of shift, and a p electron +1."]}, "run_times": {"this_property": ["r²SCAN single point with electric field gradients, 2 runs (12 atoms, spin-polarised): 76 s (640 k-points) and 82 s (288 k-points) on 16 vCPUs.", "r²SCAN single point (12 atoms, 288 k-points, spin-polarised): 95 s on 16 vCPUs (Intel Xeon).", "Together these used 67 vCPU-minutes."]}}